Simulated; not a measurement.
{"formula": "Fe3AuN", "space_group": "Pm-3m", "property": "relaxed structure and formation energy", "method": {"name": "r²SCAN", "program": "our DFT code", "known_error": "On magnetic metals in our tests, it missed measured formation enthalpies by 0.08 eV per atom and volumes by 2% on average. Its competing phases and elements may have used one too. Put on one zero, their energies agreed within 0.13 meV per atom in nine of ten, but about one magnetic run in fifty ended in another state."}, "notes": ["A learned potential took the relaxation's first steps, and DFT finished it. No distortion of lower symmetry was looked for, except any that an order of spins or orbitals brings, so the crystal may be unstable against one.", "The values with spin–orbit coupling rest on a further run, with no atom moved and the spins started along c. All the others leave it out. In our tests on six compounds, our DFT code and VASP differed by 0.01 eV per atom on average in the coupling's effect on the formation energy.", "The hull is built from a list of measured and predicted phases of these elements, in the same method. Most of those were relaxed by a learned potential and then loosely by DFT, which in a few left the potential's cell as it was.", "In our tests the cohesive energies of 22 transition metals missed by 0.4 eV per atom on average, and a compound carries its elements' errors in proportion.", "The states at the Fermi level are averaged over about 0.1 eV.", "The formation energy is relative to ferromagnetic bcc Fe, fcc Au and N₂ molecules.", "Our list of phases has no other structure of this formula, so none was compared.", "r²SCAN can give a metal moments that are too large, or that the real one lacks, and can choose the wrong order."], "values": {"formation_energy_eV_per_atom": -0.084, "energy_above_hull_meV_per_atom": 0, "cohesive_energy_eV_per_atom": 4.53, "band_gap_eV": 0.0, "states_at_fermi_level_per_eV_per_atom": 0.48, "unenhanced_sommerfeld_coefficient_mJ_per_K2_per_mol_of_atoms": 1.13, "density_g_per_cm3": 10.75, "volume_Å3_per_atom": 11.69, "magnetic_order": "ferromagnetic", "kind_of_order_is_decided_in_this_method": true, "net_moment_μB_per_formula_unit": 8.14, "formation_energy_with_spin_orbit_eV_per_atom": -0.094, "band_gap_with_spin_orbit_eV": 0.0, "states_at_fermi_level_with_spin_orbit_per_eV_per_atom": 0.49, "dimensions_of_bonding": 3, "is_polar": false, "nearest_neighbours_Å": {"Fe–N": 1.94, "Fe–Au": 2.74}, "neighbours": {"Fe": "2 N at 1.94 Å (180° apart), 8 Fe at 2.74 Å and 4 Au at 2.74 Å", "Au": "12 Fe at 2.74 Å [cuboctahedron]", "N": "6 Fe at 1.94 Å [NFe₆ octahedron]"}, "shortest_distances_of_other_pairs_Å": {"Au–Au": 3.88}, "lowest_mixture_of_other_formulas": [{"formula": "Fe8N", "space_group": "I4/mmm", "share_of_atoms": 0.514, "formation_energy_eV_per_atom": -0.06, "structure_is_from": "the Materials Project"}, {"formula": "FeN", "space_group": "F-43m", "share_of_atoms": 0.286, "formation_energy_eV_per_atom": -0.15, "structure_is_from": "the Materials Project"}, {"formula": "Au", "share_of_atoms": 0.2}], "energy_above_that_mixture_meV_per_atom": -10}, "structure": {"cell": {"a": 3.881}, "sites": [["Fe", "3c", 0, 0.5, 0.5], ["Au", "1a", 0, 0, 0], ["N", "1b", 0.5, 0.5, 0.5]], "relaxed_in": "r²SCAN", "before_relaxation": {"source": "a calculated one, made by putting other elements into a structure from the Materials Project or the Crystallography Open Database and relaxing it with the learned potential PET-OMat", "space_group": "Pm-3m", "cell": {"a": 3.886}, "sites": [["Fe", "3c", 0, 0.5, 0.5], ["Au", "1a", 0, 0, 0], ["N", "1b", 0.5, 0.5, 0.5]]}}, "notes_on_the_results": {"notes": ["The relaxed crystal is itself among the listed phases, one from OQMD."]}, "run_times": {"relaxation_and_ground_state": ["Our DFT code, r²SCAN single point, 10 runs: from 6 s (5 atoms, 256 k-points, spin-polarised) to 34 s (10 atoms, 432 k-points, spin-polarised, light settings) on 4 vCPUs (AMD EPYC), summing to 2.2 min.", "Our DFT code, r²SCAN single point, 2 runs (spin-polarised): 9 s (10 atoms, 9×9×9 k-mesh) and 14 s (20 atoms, 256 k-points, light settings) on 16 vCPUs (AMD EPYC).", "Our DFT code, r²SCAN relaxation (5 atoms, 686 k-points, spin-polarised, 5 steps): 13 s on 4 vCPUs (AMD EPYC).", "Our DFT code, r²SCAN relaxation, 3 runs (spin-polarised): from 11 s (10 atoms, 7×7×7 k-mesh, 5 steps) to 20 s (20 atoms, 200 k-points, 6 steps) on 16 vCPUs (AMD EPYC), summing to 47 s.", "Our DFT code, r²SCAN single point (5 atoms, 686 k-points, spin-polarised, light settings): 15 s on 4 vCPUs (AMD EPYC).", "Our DFT code, r²SCAN single point with band energies (5 atoms, 1,458 k-points, bands at 140 k-points, spin-polarised): 15 s on 4 vCPUs (AMD EPYC).", "Our DFT code, r²SCAN single point with density of states (5 atoms, 500 k-points, 4,000-point k-mesh for the density of states, spin-polarised): 15 s on 4 vCPUs (AMD EPYC).", "Our DFT code, r²SCAN+SOC single point with density of states (5 atoms, 500 k-points, 4,000-point k-mesh for the density of states): 52 s on 16 vCPUs (AMD EPYC).", "Together these used 45 vCPU-minutes."]}}